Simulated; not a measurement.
{"formula": "Hg2In2PaI6", "space_group": "C2/m", "property": "refractive index and optical absorption", "method": {"name": "r²SCAN+rVV10 by independent particles, moved to HSE06's gap, without excitons, local fields, phonons or spin–orbit coupling", "program": "dft", "known_error": "We have no test on magnets, and in our tests on 54 other crystals with direct gaps over 1.2 eV, it missed the refractive index measured below the gap by 3% on average."}, "notes": ["Spin–orbit coupling, which is left out, splits a partly filled f shell, and may change the gap and this spectrum markedly.", "The onsets share the error of HSE06's gap. We have no test on such magnets, and in our tests on four magnetic dioxides of actinides HSE06 missed the measured gap by 0.3 eV on average.", "The remaining notes are on the crystal's structure and ground state.", "Few compounds of Pa have been made, so a missing competing phase is likelier than usual.", "A partly filled 5f shell has several states in r²SCAN, and a calculation can end in one that is up to 0.1 eV per atom above the lowest, with another gap and another ranking of the magnetic orders.", "r²SCAN puts the filled 5f levels of protactinium too high and the empty ones too low, so the real gap may be much wider than r²SCAN's, as it was by 1.5 to 2 eV in our tests of three dioxides.", "With spin–orbit coupling a gap in r²SCAN+rVV10 is usually too narrow, so it needn't be nearer the real one than the gap without.", "r²SCAN+rVV10 can choose the wrong magnetic order, or give one to a crystal that really has none."], "caution": "The crystal's structure or ground state is in some doubt; see the notes after the results.", "values": {"refractive_index_at_long_wavelengths": 2.2, "electronic_permittivity": 4.84, "refractive_index_at_589_nm": 2.31, "refractive_index_at_589_nm_by_polarisation": {"at 48° from a": 2.24, "at 19° from c": 2.29, "along b": 2.39}, "birefringence_at_long_wavelengths": 0.124, "birefringence_at_589_nm": 0.144, "abbe_number": null, "onset_of_direct_absorption_at_1_per_μm_eV": 3.51, "onset_above_band_gap_eV": 0.94, "onset_of_direct_absorption_at_10_per_μm_eV": 4.18, "direct_absorption_at_589_nm_per_μm": 0, "efficiency_of_an_ideal_solar_cell_0.5_μm_thick_by_direct_absorption_percent": 1.5}, "structure": {"cell": {"a": 7.605, "b": 16.209, "c": 8.729, "beta": 119.54}, "sites": [["Hg", "4g", 0, 0.1794, 0], ["In", "4h", 0, 0.3281, 0.5], ["Pa", "2c", 0, 0, 0.5], ["I", "4i", 0.2216, 0, 0.2889], ["I", "8j", 0.2737, 0.1337, 0.7404]], "relaxed_in": "r²SCAN+rVV10", "starting_structure": "a calculated one from the Alexandria database"}, "ground_state": {"method": "r²SCAN+rVV10", "program": "dft", "energy_above_hull_meV_per_atom": 97, "magnetic_order": "antiferromagnetic", "kind_of_order_is_decided_in_this_method": false}, "notes_on_the_results": {"notes": ["Every transition is moved up by 1.46 eV, which makes the least direct gap 2.56 eV, as in HSE06. That is also its band gap.", "The transition across r²SCAN+rVV10's least direct gap is forbidden or nearly so: its Kane energy 2|p|²/m is under 0.01 eV. The first transition at that point whose mean Kane energy is 1 eV or more lies 2.04 eV higher.", "Direct absorption that is under 1 per μm, but can still matter in a thick piece, begins at the least direct gap of 2.56 eV.", "The polarisations' onsets lie close together: their spread, from where one reaches 1 per μm to where all do, is 0.05 eV.", "Up to 10 eV, the mean ε₂, smoothed by 0.1 eV, has peaks of 7.7 at 5.2 eV and 8.5 at 6.3 eV.", "The mean index rises by 0.0903 from 656 to 486 nm, for an Abbe number of 14.5, which doesn't count, since the crystal absorbs at or near those wavelengths.", "Sunlight (AM1.5G) offers 5.4 mA/cm² above the band gap of 2.56 eV, of which a film 500 nm thick on a mirror, with no reflection at its front, absorbs 0.8. With only the radiative loss of a perfect absorber with that gap, a film's efficiency would be 1.5%. That is as uncertain as the absorption near the edge.", "The shift exceeds the gap that it corrects, so the strength of the absorption near the edge is uncertain. Where that absorption is strong, the index is uncertain too, even at long wavelengths. In a magnet one shift for all transitions is crude, and those within an ion's own shell, which colour many such crystals, are missing. With Pa, spin–orbit coupling could lower the edge by anything from almost nothing to about 1.2 eV, and no value from this spectrum is corrected for that. If p, d or f levels of Hg, Pa and I form a band edge, spin–orbit coupling mixes them, which can brighten a weak or forbidden transition, though not one that parity forbids. r²SCAN+rVV10 misplaces the f levels of Pa, so the transitions from or to them are unreliable.", "The remaining notes are on the crystal's structure and ground state.", "The crystal's relaxation moved far from the starting structure.", "The crystal's strongest bonds, judged by their lengths, formed layers before its relaxation, and now form a three-dimensional network.", "The ground state's moments on protactinium are the spins alone, without the orbital moments that spin–orbit coupling brings. The real moments on protactinium, and their order, may be quite different, or they may vanish.", "The magnetic order is undecided, since the lowest states are too close to rank with confidence. The spins lie 7.6 Å or more apart and hardly couple, so they would be paramagnetic at all but the lowest temperatures.", "The ground state's band edges weren't searched for again with spin–orbit coupling, so its gap with that may be too wide."]}, "run_times": {"this_property": ["HSE06 single point with band energies, 2 runs (22 atoms, 6 k-points, bands at 8 k-points, spin-polarised): 16 to 21 min each on 32 vCPUs (Intel Xeon).", "PBEsol+U single point, 2 runs (22 atoms, 4 k-points, spin-polarised): 47 to 61 s each on 4 vCPUs (Intel Xeon).", "PBEsol+U search for the lowest filling of the orbitals (22 atoms, 4 k-points, spin-polarised, light settings): 16 min on 4 vCPUs (Intel Xeon).", "r²SCAN+rVV10 single point with independent-particle optics, 2 runs (22 atoms, 48 k-points, spin-polarised): 5.6 min (1 k-point for the optics, 64 empty bands) and 73 min (178 empty bands, k·p interpolation between the k-points) on 16 vCPUs.", "Together these used 42 vCPU-hours."]}}